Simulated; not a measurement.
{"formula": "MgBeSn2P4", "space_group": "I-4", "property": "point defect", "of": {"defect": "P vacancy"}, "method": {"name": "HSE06 supercell at one k-point, with the atoms held where r²SCAN left them after a search in PBEsol, and corrected for its size", "program": "VASP 6.6.1, with our DFT code for the band gap and the permittivities, and pydefect 0.10.1 for the correction", "known_error": "Seven anion vacancies' levels were 0.5 eV from measured ones on average."}, "notes": ["Charges from +3 to −1 were calculated, in a supercell of 48 atoms whose images lie 10.5 Å apart. There, at one mean-value k-point, away from Γ, VASP relaxed twelve defect structures with PBEsol, and then, with r²SCAN, the best at each charge that the defect held. A relaxation stops, often at its first step in the second functional, once it is predicted to gain under 4 meV more in the first or 8 meV in the second, and that gain is counted. One that runs out of steps may have up to 50 meV left. The size correction (after Kumagai and Oba) uses a static permittivity of 11.4 to 11.7 by axis.", "The remaining notes are on the crystal's structure and ground state.", "The gap in r²SCAN is typically 20 to 30% too narrow, by our tests."], "values": {"host_band_gap_eV": 1.88, "stable_charges": [1, 0, -1], "transition_levels": [{"charges": "+1/0", "above_valence_band_eV": 0.62, "below_conduction_band_eV": 1.25}, {"charges": "0/-1", "above_valence_band_eV": 0.98, "below_conduction_band_eV": 0.89}]}, "structure": {"cell": {"a": 5.613, "c": 11.34}, "sites": [["Mg", "2a", 0, 0, 0], ["Be", "2c", 0, 0.5, 0.25], ["Sn", "2b", 0, 0, 0.5], ["Sn", "2d", 0, 0.5, 0.75], ["P", "8g", 0.2251, 0.2739, 0.1346]], "relaxed_in": "r²SCAN", "starting_structure": "a calculated one from the Open Quantum Materials Database"}, "ground_state": {"method": "r²SCAN", "program": "our DFT code", "energy_above_hull_meV_per_atom": 30, "magnetic_order": "none"}, "notes_on_the_results": {"notes": ["VASP then ran HSE06 on three of the defect's structures and on the perfect cell, with the atoms held. Those are the states that were stable in r²SCAN or might become so, and the hybrid hasn't tested any other charge. The valence-band top is the perfect cell's highest level, moved by r²SCAN's step from its k-point to the true top, and the gap of 1.9 eV is HSE06's by our DFT code. These values leave out spin–orbit coupling, which narrows the ground state's gap by 0.02 eV.", "As the Fermi level rises through the gap, the defect's charge goes from +1 to 0, then −1. (+1/0) lies 0.62 eV above the valence-band top and 1.25 eV below the conduction-band bottom. (0/−1) lies 0.98 eV above the valence-band top and 0.89 eV below the conduction-band bottom.", "Counting from the valence-band top, the study from r²SCAN's energies, in the same gap, has (+1/0) at 0.55 eV; (0/−1) at 0.96 eV.", "At a charge of +1, its nearest Be (at first 2.22 Å away) moves about 0.55 Å outwards, its nearest Mg (at first 2.51 Å away) moves about 0.05 Å inwards, and its 2 nearest Sn (at first 2.51 to 2.54 Å away) move about 0.15 Å inwards. At a charge of 0, with one unpaired electron and 52% of the atoms' spin on two Sn, its nearest Be (at first 2.22 Å away) moves about 0.55 Å outwards, its nearest Mg (at first 2.51 Å away) moves about 0.3 Å inwards, and its 2 nearest Sn (at first 2.51 to 2.54 Å away) move by 0.1 to 0.3 Å inwards. At a charge of −1, its nearest Be (at first 2.22 Å away) moves about 0.55 Å outwards, its nearest Mg (at first 2.51 Å away) moves about 0.5 Å inwards, and its 2 nearest Sn (at first 2.51 to 2.54 Å away) move about 0.25 Å inwards."]}, "run_times": {"this_property": ["Our DFT code, r²SCAN single point (8 atoms, 4×4×4 k-mesh): 4 s on 4 vCPUs (AMD EPYC).", "Our DFT code, HSE06 single point with band energies (8 atoms, 75 k-points, bands at 3 k-points): 85 s on 16 vCPUs (Intel Xeon).", "Our DFT code, r²SCAN single point with band energies (8 atoms, 5×5×5 k-mesh, bands at 4 k-points): 6 s on 4 vCPUs (Intel Xeon 6975P-C).", "Our DFT code, r²SCAN DFPT Γ-point phonons, permittivity and Born charges with their ground state (8 atoms, 75 k-points, further k-points of its own for the field's response): 62 s on 4 vCPUs (Intel Xeon Platinum 8488C).", "pydefect, finite-size charge corrections, 13 runs: 2 to 3 s each on 4 vCPUs, summing to 32 s.", "Its runs, timed or not, include those on the perfect crystal, and the semilocal search for the defect's structures."]}}